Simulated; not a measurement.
{"formula": "Ca3Ni3Ga", "space_group": "Cmcm", "property": "optical response and colour of a metal", "method": {"name": "r²SCAN", "program": "dft", "known_error": "In our tests on 21 metals, its reflectance near 633 nm missed the measured one by 4 percentage points in the median, but by 19 to 28 in copper, TiN and AuAl₂, and in an earlier test by 38 in VN."}, "notes": ["The spectrum is that of independent particles, without local fields or spin–orbit coupling. The free electrons' damping isn't calculated, but taken as 0.1 eV. The transitions between bands are smeared by 0.1 eV, and their lifetimes, which would smooth peaks and dips, are left out.", "A reflectance is a flat surface's at normal incidence, and the colour is that of its mirror reflection in daylight. They and ε are means over polarisations. The film is free-standing and has that mean ε, and the sunlight is AM1.5G. The sphere is far smaller than the wavelength, and a value for a range is a mean over photon energy.", "The lowest plasmon is taken as the first energy at which ε₁ rises through zero with an ε₂ under 2, or under 5 if that zero is sharp. The strongest peak of energy loss can lie far higher. Over 8 eV ε₁ often grazes zero, so the plasmon can be many eV wide, and another zero could have counted. Its energy hasn't been tested against measurement."], "values": {"unscreened_plasma_energy_of_free_electrons_eV": 3.28, "least_unscreened_plasma_energy_over_polarisations_eV": 2.15, "polarisation_of_plasmon_and_onset": "along a", "lowest_plasmon_eV": 11.44, "interband_onset_eV": null, "reflectance_percent": {"450 nm": 52, "550 nm": 52, "633 nm": 56, "650 nm": 56}, "permittivity_at_633_nm": {"ε1": -5.0, "ε2": 14}, "interband_ε2": {"0.5 eV": 81, "0.75 eV": 40, "1 eV": 25, "1.25 eV": 21, "1.5 eV": 19, "2 eV": 13, "3 eV": 9.1, "5 eV": 3.4}, "plasmonic_quality_−ε1/ε2_at_633_nm": 0.37, "colour_CIELAB": {"L*": 78, "a*": 2, "b*": 1, "C*": 2}, "sunlight_absorbed_by_an_opaque_piece_percent": 40, "daylight_through_a_10_nm_film_percent": 34, "width_of_hyperbolic_range_eV": 0.0, "absorption_of_a_small_sphere_in_water_um2_per_um3": {"400 to 700 nm": 23, "700 to 1350 nm": 6.6}, "mean_interband_ε2_from_800_to_2500_nm": 32}, "structure": {"cell": {"a": 4.108, "b": 10.451, "c": 12.929}, "sites": [["Ca", "4c", 0, 0.0097, 0.25], ["Ca", "8f", 0, 0.276, 0.6061], ["Ni", "4c", 0, 0.3284, 0.25], ["Ni", "8f", 0, 0.4352, 0.0856], ["Ga", "4a", 0, 0, 0]], "relaxed_in": "r²SCAN", "starting_structure": "a calculated one from the Alexandria database"}, "ground_state": {"method": "r²SCAN", "program": "dft", "energy_above_hull_meV_per_atom": 16, "magnetic_order": "none"}, "notes_on_the_results": {"notes": ["The free electrons' plasma energy is 3.28 eV (4.3 along a, 2.1 along b and 3.0 along c). The plasmon is given for light polarised along a, where the crystal conducts best. That polarisation's ε₁ first rises through zero at 6.29 eV, but with an ε₂ of 2.7 that is too damped to count as a plasmon. With such a loss a zero counts only if its width is under a fifth of its energy, and this one's width is 3.08 eV. The lowest zero that is sharp, or has little loss, is the plasmon at 11.44 eV.", "For light polarised along a, the ε₂ of the transitions between bands is already over 1 at 0.3 eV, the lowest energy that is looked at, so no onset is given. A clear window, in which it stays under 1 just above the plasmon, is looked for only where the plasmon lies under 5 eV.", "At 633 nm, by axis, ε is −7.9 + 15i along a, −1.3 + 12i along b and −5.9 + 14i along c. Depending on the polarisation, it reflects 62% along a, 48% along b and 58% along c, a contrast of 14 points.", "The absorption of a small sphere of it in water has no strong, clear peak between 0.5 and 5 eV, but rises to 126 μm² per μm³ by 5 eV. The sphere's plasmon needs ε₁ near −3.5 and a small ε₂.", "From 2.12 eV to 3.05 eV, ε₁ is negative for one polarisation and positive for another, and that is the widest of several such stretches. But to count as hyperbolic it has to be larger in size than ε₂ in both, and no such range is 0.05 eV wide. Within that stretch it comes nearest at 2.32 eV, where ε is −7.7 + 11i along a, 0.90 + 11i along b and −2.7 + 13i along c."]}, "run_times": {"this_property": ["r²SCAN single point with independent-particle optics (14 atoms, 288 k-points, 144-point k-mesh for the optics, 240 bands, k·p interpolation between the k-points): 87 s on 16 vCPUs (AMD EPYC)."]}}